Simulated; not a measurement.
{"formula": "CeCd", "space_group": "P4/mmm", "property": "altermagnetism and spin splitting", "method": {"name": "r²SCAN", "program": "dft", "known_error": "Its classing of a given order agreed with a second analysis for all 137 antiferromagnets in our tests, so it is as sure as the calculated order and structure."}, "notes": ["These values belong to the calculated collinear order, which may well not be the real one, and another order would have others.", "The remaining notes are on the crystal's structure and ground state.", "r²SCAN leaves the 4f electron of trivalent Ce at the Fermi level, which can make an insulator a metal. A partly filled 4f shell has several states in r²SCAN, and a calculation can end in one that is up to 0.1 eV per atom above the lowest.", "r²SCAN can give a metal moments that are too large, or that the real one lacks, and can choose the wrong order."], "structure": {"cell": {"a": 3.805, "c": 4.045}, "sites": [["Ce", "1a", 0, 0, 0], ["Cd", "1d", 0.5, 0.5, 0.5]], "relaxed_in": "r²SCAN", "starting_structure": "a measured one from the Crystallography Open Database"}, "values": {"is_altermagnet": false, "largest_spin_moment_within_a_sphere_μB": 1.22}, "ground_state": {"method": "r²SCAN", "program": "dft", "energy_above_hull_meV_per_atom": 12, "magnetic_order": "antiferromagnetic"}, "notes_on_the_results": {"notes": ["In the calculated order, spins are parallel out to 3.81 Å, and opposed in all of the Ce–Ce pairs at 4.04 Å and in none at 5.38 Å. The real crystal's pattern can be another.", "It isn't an altermagnet, since a translation takes one spin's atoms to the other's, which makes the two spins' bands the same at every k-point. None of the orders that were searched is one.", "The remaining notes are on the crystal's structure and ground state.", "The crystal's relaxation began in space group Pm-3m with 2 atoms in the primitive cell, and didn't keep that symmetry."]}}